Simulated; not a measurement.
{"formula": "TaN", "space_group": "P-62m", "property": "dilute substitutional solute", "of": {"solute": "Sn"}, "method": {"name": "r²SCAN supercell, relaxed in a fixed cell and corrected for its strain", "program": "dft", "known_error": "In pure non-magnetic metals, plain r²SCAN missed 22 measured heats of solution by 0.13 eV on average and up to 0.5, 32 changes of volume by 0.6 Å³ and up to 3.8, with transition metals' the worst, and 18 bindings with a vacancy by 0.07 eV and up to 0.2, and all three heats at saturation were 0.3 to 0.7 eV too high; no compound was checked."}, "notes": ["One atom of Sn took the place of one of Ta or N in a supercell of 72 atoms that repeats every 10.2 Å, and the atoms were relaxed in the fixed cell. Each of three unlike sites was calculated.", "No site between the atoms was calculated. Each relaxation kept its starting symmetry, so a lower form with less would have been missed. Zero-point motion and the entropy of vibrations are left out.", "An element's sites are numbered in the order in which the structure lists them.", "The values leave out spin–orbit coupling."], "structure": {"cell": {"a": 5.201, "c": 2.908}, "sites": [["Ta", "1a", 0, 0, 0], ["Ta", "2d", "1/3", "2/3", 0.5], ["N", "3f", 0.3923, 0, 0]], "relaxed_in": "r²SCAN", "starting_structure": "a measured one from the Crystallography Open Database"}, "values": {"replaces": "Ta", "site": ["Ta", "1a", 0, 0, 0], "heat_of_solution_from_its_element_eV": 2.81, "chemical_potential_of_the_replaced_atom_for_that_heat_from_its_element_eV": -1.69, "heat_of_solution_at_saturation_eV": 2.81, "change_of_volume_Å3_per_solute_atom": 3.8}, "ground_state": {"method": "r²SCAN", "program": "dft", "energy_above_hull_meV_per_atom": 0, "magnetic_order": "none"}, "notes_on_the_results": {"notes": ["Its heat of solution on Ta1 is 2.81 eV, counted from grey Sn (space group Fd-3m). That is for the growth of the host that favours the solute most, with a chemical potential, counted from the element at 0 K, of −1.69 eV for Ta, in equilibrium with N₂ gas at 1000 K and 1 bar. It would be 4.60 eV on Ta2 and 9.55 eV on N, in the growth that favours each. None of the compounds of Sn that were calculated would form first in that growth, so the heat at saturation is the same. The higher that is, the less dissolves. r²SCAN puts grey tin about 0.1 eV too low beside the metal, which raises a heat that is counted from it.", "Relaxing moves the nearest atoms: 3 N by 0.18 Å outwards on average. By the cell's stress and the host's bulk modulus, each atom of Sn would swell the crystal by 3.8 Å³, or 33% of a mean atom's volume. For the fixed cell's strain, 0.01 eV has been taken off its energy there. No moment was put on the solute."]}, "run_times": {"this_property": ["Choice of a supercell: 3 s on 16 vCPUs (Intel Xeon).", "r²SCAN single point, 3 runs (6 atoms, 2,592 k-points): 24 to 29 s each on 4 vCPUs (AMD EPYC), summing to 80 s.", "r²SCAN single point, 6 runs (72 atoms): from 55 s (3×3×3 k-mesh, spin-polarised) to 4.3 min (6×6×6 k-mesh) on 16 vCPUs, summing to 15 min.", "r²SCAN relaxation in a fixed cell, 6 runs (72 atoms, 3×3×3 k-mesh): from 51 s (6 steps) to 91 s (7 steps) on 16 vCPUs (AMD EPYC), summing to 6.1 min.", "Together these used 5.7 vCPU-hours.", "Its runs, timed or not, include those on the perfect crystal, but not any shared ones behind its elements' energies and its competing phases."]}}